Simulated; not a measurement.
{"formula": "NbSeS", "space_group": "R3m", "property": "altermagnetism and spin splitting", "method": {"name": "r²SCAN+rVV10", "program": "dft", "known_error": "Its classing of a given order agreed with a second analysis for all 137 antiferromagnets in our tests, so it is as sure as the calculated order and structure."}, "notes": ["These values belong to the calculated collinear order, which may well not be the real one, and another order would have others.", "The remaining notes are on the crystal's structure and ground state.", "r²SCAN+rVV10 can choose the wrong magnetic order, or give one to a crystal that really has none."], "caution": "The crystal's structure or ground state is in some doubt; see the notes after the results.", "values": {"is_altermagnet": false, "largest_spin_moment_within_a_sphere_μB": 0.44}, "structure": {"cell": {"a": 3.404, "c": 18.809}, "sites": [["Nb", "3a", 0, 0, 0], ["Se", "3a", 0, 0, 0.4247], ["S", "3a", 0, 0, 0.2534]], "relaxed_in": "r²SCAN+rVV10", "starting_structure": "a calculated one from the Open Quantum Materials Database"}, "ground_state": {"method": "r²SCAN+rVV10", "program": "dft", "energy_above_hull_meV_per_atom": 9, "magnetic_order": "antiferromagnetic"}, "notes_on_the_results": {"notes": ["In the calculated order, spins are parallel out to 3.40 Å, and opposed in all of the Nb–Nb pairs at 5.90 Å and in none at 6.57 Å. The real crystal's pattern can be another.", "It isn't an altermagnet, since a translation takes one spin's atoms to the other's, which makes the two spins' bands the same at every k-point. None of the orders that were searched is one.", "The remaining notes are on the crystal's structure and ground state.", "In its magnetic order, a distortion shifts atoms by up to 0.01 Å, which is averaged out in the structure that is given.", "Calculated moments can open a gap as narrow as this crystal's in one that is really a metal, as r²SCAN's do in TaSe₂, though a real gap may also be wider."]}}